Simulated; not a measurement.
{"formula": "Sn4BiSb", "space_group": "Pmmm", "property": "relaxed structure and formation energy", "method": {"name": "r²SCAN+rVV10", "program": "dft"}, "notes": ["A learned potential took the relaxation's first steps, and DFT finished it. No distortion of lower symmetry was looked for, except any that an order of spins or orbitals brings, so the crystal may be unstable against one.", "The hull is built from a list of measured and predicted phases of these elements, in the same method. Most of those were relaxed by a learned potential and then loosely by DFT, which in a few left the potential's cell as it was.", "Without spin–orbit coupling, which lowers free atoms of Tl, Pb, Bi and Po, the cohesive energy is too high.", "The states at the Fermi level are averaged over about 0.1 eV.", "A label such as Sn1 counts that element's sites, in the structure's order.", "Our list of phases has no other structure of this formula, so none was compared."], "structure": {"cell": {"a": 3.081, "b": 5.619, "c": 9.863}, "sites": [["Sn", "2q", 0, 0, 0.3385], ["Sn", "2r", 0, 0.5, 0.1754], ["Bi", "1a", 0, 0, 0], ["Sb", "1g", 0, 0.5, 0.5]], "relaxed_in": "r²SCAN+rVV10", "before_relaxation": {"source": "a calculated one from the Alexandria database", "space_group": "P2/m", "cell": {"a": 3.087, "b": 5.759, "c": 9.939, "beta": 91.29}, "sites": [["Sn", "2m", 0.0053, 0, 0.6638], ["Sn", "2n", 0.0038, 0.5, 0.8272], ["Bi", "1a", 0, 0, 0], ["Sb", "1f", 0, 0.5, 0.5]]}}, "values": {"formation_energy_eV_per_atom": 0.11, "energy_above_hull_meV_per_atom": null, "cohesive_energy_eV_per_atom": 3.09, "band_gap_eV": 0.0, "states_at_fermi_level_per_eV_per_atom": 0.5, "unenhanced_sommerfeld_coefficient_mJ_per_K2_per_mol_of_atoms": 1.19, "density_g_per_cm3": 7.83, "volume_Å3_per_atom": 28.46, "magnetic_order": "none", "formation_energy_with_spin_orbit_eV_per_atom": 0.117, "band_gap_with_spin_orbit_eV": 0.0, "states_at_fermi_level_with_spin_orbit_per_eV_per_atom": 0.52, "dimensions_of_bonding": 3, "is_polar": false, "nearest_neighbours_Å": {"Bi–Bi": 3.08, "Sb–Sb": 3.08, "Sn–Sn": 3.08}, "neighbours": {"Sn1": "5 Sn (2 at 3.08, 1 at 3.18 and 2 at 3.24 Å), 2 Sb at 3.23 Å and 1 Bi at 3.34 Å", "Sn2": "5 Sn (2 at 3.08, 2 at 3.24 and 1 at 3.46 Å), 1 Sb at 3.20 Å and 2 Bi at 3.30 Å", "Bi": "2 Bi at 3.08 Å and 6 Sn (4 at 3.30 and 2 at 3.34 Å)", "Sb": "2 Sb at 3.08 Å and 6 Sn (2 at 3.20 and 4 at 3.23 Å)"}, "lowest_mixture_of_other_formulas": null, "energy_above_that_mixture_meV_per_atom": null}, "notes_on_the_results": {"notes": ["The values with spin–orbit coupling rest on a further run, with no atom moved. All the others leave it out. The coupling's change in the states at the Fermi level is only rough, above all near a band's edge, since its tetrahedra aren't corrected for the bands' curvature.", "The crystal's relaxation began in space group P2/m with 6 atoms in the primitive cell, and ended within 0.03 Å of the higher symmetry of space group Pmmm.", "The formation energy is relative to grey Sn, rhombohedral Bi and rhombohedral Sb.", "No moments survive from a start with parallel spins."], "on_the_method": {"known_error": "On compounds with a large volume per atom in our tests, it missed measured formation enthalpies by 0.06 eV per atom and volumes by 1.7% on average. Its competing phases and elements may have used any of our builds. Put on one zero, their energies agreed within 0.13 meV per atom in nine of ten, but about one magnetic run in fifty ended in another state."}}, "run_times": {"relaxation_and_ground_state": ["The learned potential PET-MAD, first guess at the structure, which DFT may not use (6 atoms): 13 s on 4 vCPUs (AMD EPYC).", "r²SCAN+rVV10 single point, 2 runs (6 atoms): 10 s (192 k-points, light settings) and 12 s (60 k-points, spin-polarised) on 4 vCPUs (AMD EPYC).", "r²SCAN+rVV10 single point (6 atoms, 192 k-points, spin-polarised, light settings): 7 s on 16 vCPUs (AMD EPYC).", "r²SCAN+rVV10 relaxation, 2 runs (6 atoms, 7 steps): 12 s (224 k-points) and 23 s (504 k-points) on 16 vCPUs (AMD EPYC).", "r²SCAN+rVV10 single point with band energies (6 atoms, 264 k-points, bands at 378 k-points): 13 s on 16 vCPUs (AMD EPYC).", "r²SCAN+rVV10 single point with density of states (6 atoms, 126 k-points, 1,008-point k-mesh for the density of states): 12 s on 16 vCPUs (AMD EPYC).", "r²SCAN+rVV10+SOC single point with density of states (6 atoms, 126 k-points, 1,008-point k-mesh for the density of states): 27 s on 16 vCPUs (AMD EPYC).", "Together these used 27 vCPU-minutes."]}}